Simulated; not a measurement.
{"property": "core-level binding energies and their shifts (XPS)", "surface": "amorphous HfO₂ with 6.7 F per nm²", "species": "HBr (hydrogen bromide), adsorbed whole. Its Br is bonded to 1 Hf of the surface. It donates 1 hydrogen bond. Within the slab 1 Hf–F bond opened.", "structure_from": "r²SCAN+rVV10 in our DFT code relaxed it, after a search with a learned potential. It's the lowest structure found in which the adsorbate stays whole, but the search also met a lower product of a reaction. In that functional it lies at -0.65 eV from the clean slab and the free adsorbate.", "series": ["Core levels after adsorption of the hydrides of Ge, As, Se and Br on amorphous HfO₂ with 6.7 F per nm², changing the element", "Core levels after adsorption of the hydrogen halides on amorphous HfO₂ with 6.7 F per nm², changing the halogen", "Core levels after adsorption of HBr on amorphous HfO₂, changing how the surface is ended"], "slab": "The slab was cut from a glass that the learned potential PET-MAD-S 1.6 quenched from the melt, and that r²SCAN+rVV10 relaxed to zero stress. Its lower part is held, and carries three split water molecules. That potential placed the water, and annealed the slab, and r²SCAN+rVV10 then chose among several forms. The top's F atoms took the places of the hydroxyls from four split water molecules. Here its cell has 55 O, 28 Hf, 8 F, 7 H and Br in all, on 1.19 nm², which makes 0.84 of the added species per nm². This is one patch of 1.2 nm² of one glass, whose sites differ from each other and from other patches'. The clean face is metastable, as a rearranged form of a slab of 97 atoms lies about 0.3 eV lower in r²SCAN+rVV10.", "definition": "A binding energy is the energy that takes one electron out of that atom's core shell, with the other electrons relaxed and the nuclei held, as in the main line of an X-ray photoelectron spectrum (XPS). It counts from the clean face's vacuum level, with the substrate's own lines held where they are on the clean face, as spectra are aligned in practice. A measured spectrum counts from the sample's Fermi level, and so lies several eV lower, so it's the distances between the lines here, the substrate's included, that compare with one. A shift is this line less the other, so that a positive one is a higher binding energy. Its initial-state part is the change in the depth of the shell's Kohn–Sham level without a hole, and its final-state part is the rest, which is negative where the hole is better screened. Satellites, multiplets and vibrations are left out.", "method": "Plane-wave PAW DFT in VASP 6.6.1, in r²SCAN, HSE06 and PBEsol, all on that one structure, with a cutoff of 450 eV, real-space projectors, Gaussian smearing of 0.05 eV, the Γ point, and the Coulomb kernel cut off across the vacuum. The PAW files are O, Hf_sv_GW, F, H and Br_GW. Each energy is the difference of two self-consistent total energies, with and without the hole (ΔSCF). The hole is spherical and has no spin, and the rest of the core is frozen. The runs have no spin. The electron leaves the slab. Our own classical correction turns the thin slab, with a hole in every cell, into a thick solid with one hole. It treats the hole as a charge in a layered dielectric (after Komsa and Pasquarello, Phys. Rev. Lett. 110, 095505, 2013), whose permittivity is the slab's own answer to a field in r²SCAN. With a hole the bands' fillings are held, with few or no empty bands, so VASP's warnings of too few bands and of their order are expected. The energy is minimised until a step gains under 3 meV, or for at most 16 steps (twice, if those still gain over 30), in PBEsol from the ground state's orbitals, and then in each other functional from the last one's. That aims at the state which grows out of the ground state, though where the hole pulls an empty level down, electrons can drift into it. Charges are Bader's, from critic2, and count the hole's own. They're only a rough guide to a shift, since a hole makes its atom's basin swell, and the border between two atoms of one element moves easily. So a species' gain of Bader electrons overstates what the hole draws from the slab, most of all where its atom is bonded to the surface. A bond here is a distance within about 0.4 Å of the sum of two covalent radii.", "scale": "The calculation gives only differences, so each functional is made to match one measured line of each element, which no shift depends on: Br 3d5/2 at 77.36 eV in HBr gas (as given by Beach, 1985); Hf 4f7/2 at 14.2 eV from the Fermi level in hafnium (as given by the X-Ray Data Booklet), with HSE06 made to match r²SCAN on HfCl4 gas instead; F 1s at 694.31 eV in HF gas (as given by Beach, 1985); O 1s at 539.9 eV in H2O gas (as given by Ozaki et al., 2016). ", "known_errors": "Our lab check was on OH, water and small molecules on oxides, half of them on TiO₂. r²SCAN missed 14 measured shifts between two lines of one element in one sample by 0.30 eV on average, or 11% of their mean size (HSE06 by 0.31 eV and PBEsol by 0.29 eV), and by 1.1 at most, and had the right sign in 14 of the 14 of 0.2 eV or more. It missed 4 distances between lines of unlike elements by 0.34 eV on average, or 0.16% (HSE06 by 0.26 eV and PBEsol by 0.53 eV), and by 0.5 at most. That met our own marks. It had no case like this one, with such a species on this sort of substrate, so these values' errors may be larger. A transition metal's own line in a compound is less sure: r²SCAN missed 6 measured shifts of Ti, Cr, Fe and Co between gases by 0.45 eV on average, or 18% (HSE06 by 0.30 eV). The scale of Hf is set in a metallic crystal, and carries over to other materials less well. On such scales r²SCAN's binding energies of gases were off from measurements by -0.1 to +0.1 eV for Sn, -1.2 to -0.3 eV for Ti, -1.1 to -0.3 eV for Cr, +0.3 to +0.4 eV for Fe and +0.2 to +0.9 eV for Co (at most 0.3%), and no other element was tested. A distance between such a line and another element's has that error too, and shifts between like compounds should be surer. On the molecules by which we chose the PAW files, r²SCAN's shifts differed on average from those of all-electron PySCF, whose whole core relaxes, by 0.08 eV for Br (3%; 4 molecules; 0.01 eV in the final-state part alone), 0.04 eV for Hf (2%; 3 molecules; 0.25 eV in the final-state part alone), 0.03 eV for F (3%; 8 molecules; 0.01 eV in the final-state part alone) and 0.03 eV for O (2%; 8 molecules; 0.05 eV in the final-state part alone). In tests on a few insulators and semiconductors, a line moved by 0.03 eV on average and 0.16 at most with the holes twice as far apart, at the same coverage (21 holes, in PBEsol); by 0.03 eV on average and 0.10 at most with a thicker slab (9 holes, in PBEsol); by 0.01 eV on average and 0.08 at most with a finer k-mesh (15 holes, in PBEsol); by 0.03 eV on average and 0.13 at most with a cutoff of 600 eV and exact projectors (9 holes, in r²SCAN). Between our thin slabs of one compound, the distance of the substrate's own lines from each other varies by up to about 0.4 eV (0.7 in SrTiO₃). No shift of a surface species from a free molecule was checked against measurements, and such a one also has the error of the face's vacuum level. The lines are for this coverage, and include the field of the species in the other cells. In three PBEsol tests outside metals, a quarter of the coverage moved a line by 0.14 to 0.37 eV, or 14 to 27% of the species' change to the vacuum level. A line also depends on its structure: bonds 0.02 Å shorter moved one molecule's Hf 4f by 0.22 eV.", "substrate": {"about": "Its own lines are of a hole on one atom near the clean slab's middle, which is only 7 Å under its outermost atoms, moved by their initial-state shifts to the mean of that element's atoms there.", "binding_energy_eV": {"Hf 4f7/2": {"r²SCAN": 21.88, "HSE06": 21.89, "PBEsol": 21.55}, "O 1s": {"r²SCAN": 535.63, "HSE06": 535.63, "PBEsol": 535.78}}, "standard_deviation_of_those_atoms'_levels_in_r²SCAN_eV": {"Hf": 0.26, "O": 0.31}, "electronic_permittivity_in_the_slab's_middle_in_r²SCAN": 4.3, "change_of_the_vacuum_level_from_the_clean_face's_in_r²SCAN_eV": 0.17}, "lines": [{"line": "Br 3d5/2", "atom": "Br1", "which_is": "Br in HBr, bonded to H, and to Hf of the surface", "atoms_like_it_with_itself": 1, "bond_lengths_ang": {"H": [1.57], "surface Hf": [2.82]}, "hydrogen_bonds": ["donated to F, 1.30 Å from the H"], "height_over_the_clean_face's_outermost_heavy_atom_ang": 0.0, "binding_energy_eV": {"r²SCAN": 75.76, "HSE06": 75.82, "PBEsol": 75.74}, "shifts": [{"from": "free HBr's Br bonded to H", "eV": {"r²SCAN": -1.6, "HSE06": -1.54, "PBEsol": -1.62}, "initial-state_part_in_r²SCAN_eV": 0.22, "final-state_part_in_r²SCAN_eV": -1.82}], "in_r²SCAN": {"bader_charge_without_and_with_the_hole_e": [-0.41, 0.25], "species'_gain_of_bader_electrons_with_the_hole": 0.21, "correction_for_the_hole's_images_already_included_eV": 2.84}}, {"line": "Hf 4f7/2", "atom": "Hf2", "which_is": "surface Hf bonded to 3 O and 3 F, and to Br of the species", "atoms_like_it_with_itself": 1, "bond_lengths_ang": {"O": [1.96, 2.04, 2.05], "F": [2.19, 2.2, 2.22], "species Br": [2.82]}, "height_over_the_clean_face's_outermost_heavy_atom_ang": -2.7, "binding_energy_eV": {"r²SCAN": 22.58, "HSE06": 22.61, "PBEsol": 22.19}, "shifts": [{"from": "the substrate's own line", "eV": {"r²SCAN": 0.69, "HSE06": 0.72, "PBEsol": 0.64}, "initial-state_part_in_r²SCAN_eV": 0.54, "final-state_part_in_r²SCAN_eV": 0.15}], "in_r²SCAN": {"bader_charge_without_and_with_the_hole_e": [2.65, 2.79], "correction_for_the_hole's_images_already_included_eV": 2.45}}, {"line": "F 1s", "atom": "F3", "which_is": "surface F bonded to Hf", "atoms_like_it_with_itself": 1, "bond_lengths_ang": {"Hf": [2.04]}, "hydrogen_bonds": ["accepted from Br, 1.30 Å from the H"], "height_over_the_clean_face's_outermost_heavy_atom_ang": -1.5, "binding_energy_eV": {"r²SCAN": 691.46, "HSE06": 691.4, "PBEsol": 691.42}, "in_r²SCAN": {"bader_charge_without_and_with_the_hole_e": [-0.73, 0.01], "correction_for_the_hole's_images_already_included_eV": 2.63}}], "agreement_of_the_functionals": {"shifts_whose_sign_they_agree_on": 2, "shifts_whose_sign_they_disagree_on": 0, "their_mean_span": "0.08 eV, or 7% of the shifts' mean size"}, "clean_face's_top_atoms'_binding_energies_in_r²SCAN_eV": ["F bonded to 2 Hf, 1.6 Å deep: 691.22", "Hf bonded to 5 O and F, 3.2 Å deep: 22.53", "F bonded to Hf, 0.0 Å deep: 690.53", "Hf bonded to 6 O and F, 3.5 Å deep: 22.35", "Hf bonded to 5 F and O, 1.8 Å deep: 23.44", "Hf bonded to 3 O and 4 F, 2.7 Å deep: 22.87", "Hf bonded to 4 O and 2 F, 3.4 Å deep: 22.77"], "structure": {"about": "In Å, with z along the outward normal. The atoms with lines are numbered, and the rest of the species and the slab's nearest atoms follow.", "cell_ang": [[11.045, 0.0, 0.0], [-0.301, 10.819, 0.0], [0.0, 0.0, 23.0]], "atoms": ["Br1 0.00 0.00 0.00", "Hf2 -0.90 0.44 -2.64", "F3 1.88 -1.51 -1.52", "H 1.08 -0.87 -0.73", "O -1.69 1.53 -4.06", "O 1.00 0.54 -3.37", "Hf 2.42 -1.04 -3.43", "O -1.00 -1.09 -4.00", "F -0.26 2.44 -1.99", "F -2.20 -1.20 -1.97", "F -2.63 1.49 -1.71", "O 2.74 -3.38 -3.70", "O 4.42 -1.53 -3.27", "O -3.92 -0.03 -3.57", "Hf -3.56 2.10 -3.47", "Hf -2.93 -1.94 -3.82", "O 1.53 -1.61 -5.07"]}, "run_times": ["the ground state of a slab in VASP, in PBEsol and then r²SCAN and then HSE06, with its answer to a field (99 atoms): 1,532 s on 16 vCPUs (Intel Xeon).", "a core hole of a slab in VASP, in PBEsol and then r²SCAN and then HSE06, 3 runs (99 atoms): 898 to 999 s each on 16 vCPUs (Intel Xeon)."]}